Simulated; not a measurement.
{"material": "amorphous Zr₀.₈Ga₀.₂O₁.₉ on GaN", "family": "amorphous insulators on GaN and silicon carbide", "design": {"channel": "GaN", "host": "Zr", "guest": "Ga", "share": 0.2, "nitrogen": 0}, "what": "one periodic stack of amorphous Zr₀.₈Ga₀.₂O₁.₉ and GaN(0001), with two interfaces", "formula": "Ga128Zr32H18N120O85", "method": "Quenched from the melt with the learned potential PET-MAD, and partly relaxed in r²SCAN with the channel's inner planes held. The barriers use this stack's line-up, HSE06 edges for the channel, and dielectric-dependent PBE0 edges for the vibrating glass. The channel is two mirrored halves, whose backs are capped with hydrogen and face each other across a gap.", "check_against_measurements": {"summary": "Barriers for holes were compared with 18 photoemission values from three groups, mostly of simple oxides on GaN. A change of insulator within one group's values was 0.63 eV off, against 1.03 eV for predicting no change, but among the metal oxides alone it was hardly better than predicting no change. Barriers for electrons failed the same check (1.6 eV off, no better than no change), and oxynitrides, the interface's own dipole and the other properties are unchecked.", "properties": {"barrier for holes": {"bar": "missed, with an error in a change of 0.63 eV, where 0.5 was allowed and predicting no change gives 1.03", "least_change_taken_as_resolved": "0.65 eV"}}, "failed": {"barrier for electrons": "an error in a change of 1.63 eV, against a bar of 0.50 and 1.60 for predicting no change"}}, "known_limit": "Against 12 measured cases on GaN and SiC, ten of this method's conduction edges were within about 0.8 eV, as often high as low. MgO's was about 3 eV too low, and that of an oxide of Al and Ti 1.5 eV too high. So a change in the barrier for electrons between insulators was no better than predicting none.", "caveats": ["By our own rule, a cell is partly crystallised if its cations' strongest Bragg peak is over half a perfect crystal's. Glassy ones have 0.15 to 0.4 of it, and some lie between.", "The hybrid's gaps of these glasses can miss those of real films by about 2 eV either way. Silica's is 9.9 eV against a measured 8.9 (Afanas'ev and Stesmans, 2000), and MgO's barriers on GaN are 2.3 eV for holes and 0.1 for electrons, against a measured 1.2 and 2.8 (Supardan and colleagues, 2019)."], "against_photoemission": "This very pair wasn't compared. In the check's ZrO₂ on GaN, the insulator's conduction edge over the channel's valence edge is 0.32 eV below one group's measured value, and the barrier for holes is 0.75 eV above one group's measured value. This design may miss by another amount.", "quench_ps": 13.8, "partly_crystallised": false, "strongest_bragg_peak_of_the_cations": 0.226, "barriers_ev": {"electrons": 1.059, "holes": 1.32}, "r2scan_gap_at_one_k_point_ev": 2.387, "largest_force_left_ev_angstrom": 0.119, "structure_from_learned_potential": {"lattice_angstrom": [[9.567, 5.524, 0.0], [-9.567, 5.524, 0.0], [0.0, 0.0, 46.958]], "sites_fractional": [["Ga", 0.9962, 0.4993, 0.5971], ["Ga", 0.1611, 0.8305, 0.5982], ["Ga", 0.9962, 0.9997, 0.5945], ["Ga", 0.1638, 0.3334, 0.5966], ["Ga", 0.3315, 0.6667, 0.5983], ["Ga", 0.3271, 0.1644, 0.5986], ["Ga", 0.4962, 0.4968, 0.5969], ["Ga", 0.6639, 0.8315, 0.5974], ["Ga", 0.501, 0.998, 0.6013], ["Ga", 0.6645, 0.3294, 0.5974], ["Ga", 0.8303, 0.6648, 0.5952], ["Ga", 0.8324, 0.1623, 0.5974], ["N", 0.1648, 0.6665, 0.5843], ["N", 0.3322, 0.998, 0.5864], ["N", 0.1646, 0.1667, 0.5829], ["N", 0.3328, 0.5014, 0.5837], ["N", 0.4984, 0.8341, 0.5842], ["N", 0.4964, 0.3285, 0.5844], ["N", 0.6618, 0.664, 0.5837], ["N", 0.8286, 0.9969, 0.5826], ["N", 0.6646, 0.1637, 0.5848], ["N", 0.828, 0.4956, 0.583], ["N", 0.9974, 0.8319, 0.5829], ["N", 0.9961, 0.3323, 0.5842], ["Ga", 0.1668, 0.6668, 0.5426], ["Ga", 0.3339, 0.9997, 0.5435], ["Ga", 0.1672, 0.1671, 0.5418], ["Ga", 0.3336, 0.5009, 0.5423], ["Ga", 0.4998, 0.834, 0.5429], ["Ga", 0.4995, 0.3324, 0.5425], ["Ga", 0.6657, 0.6666, 0.5421], ["Ga", 0.8322, 0.9996, 0.5416], ["Ga", 0.6658, 0.1656, 0.5429], ["Ga", 0.8325, 0.4988, 0.5419], ["Ga", 0.0002, 0.833, 0.5417], ["Ga", 0.9993, 0.3331, 0.5424], ["N", 0.0, 0.5, 0.5286], ["N", 0.1667, 0.8333, 0.5286], ["N", 0.0, 0.0, 0.5286], ["N", 0.1667, 0.3333, 0.5286], ["N", 0.3333, 0.6667, 0.5286], ["N", 0.3333, 0.1667, 0.5286], ["N", 0.5, 0.5, 0.5286], ["N", 0.6667, 0.8333, 0.5286], ["N", 0.5, 0.0, 0.5286], ["N", 0.6667, 0.3333, 0.5286], ["N", 0.8333, 0.6667, 0.5286], ["N", 0.8333, 0.1667, 0.5286], ["Ga", 0.0, 0.5, 0.4869], ["Ga", 0.1667, 0.8333, 0.4869], ["Ga", 0.0, 0.0, 0.4869], ["Ga", 0.1667, 0.3333, 0.4869], ["Ga", 0.3333, 0.6667, 0.4869], ["Ga", 0.3333, 0.1667, 0.4869], ["Ga", 0.5, 0.5, 0.4869], ["Ga", 0.6667, 0.8333, 0.4869], ["Ga", 0.5, 0.0, 0.4869], ["Ga", 0.6667, 0.3333, 0.4869], ["Ga", 0.8333, 0.6667, 0.4869], ["Ga", 0.8333, 0.1667, 0.4869], ["N", 0.1667, 0.6667, 0.4733], ["N", 0.3333, 1.0, 0.4733], ["N", 0.1667, 0.1667, 0.4733], ["N", 0.3333, 0.5, 0.4733], ["N", 0.5, 0.8333, 0.4733], ["N", 0.5, 0.3333, 0.4733], ["N", 0.6667, 0.6667, 0.4733], ["N", 0.8333, 1.0, 0.4733], ["N", 0.6667, 0.1667, 0.4733], ["N", 0.8333, 0.5, 0.4733], ["N", 0.0, 0.8333, 0.4733], ["N", 1.0, 0.3333, 0.4733], ["Ga", 0.1667, 0.6667, 0.4316], ["Ga", 0.3333, 1.0, 0.4316], ["Ga", 0.1667, 0.1667, 0.4316], ["Ga", 0.3333, 0.5, 0.4316], ["Ga", 0.5, 0.8333, 0.4316], ["Ga", 0.5, 0.3333, 0.4316], ["Ga", 0.6667, 0.6667, 0.4316], ["Ga", 0.8333, 1.0, 0.4316], ["Ga", 0.6667, 0.1667, 0.4316], ["Ga", 0.8333, 0.5, 0.4316], ["Ga", 0.0, 0.8333, 0.4316], ["Ga", 1.0, 0.3333, 0.4316], ["N", 0.0, 0.5, 0.4179], ["N", 0.1667, 0.8333, 0.4179], ["N", 0.0, 0.0, 0.4179], ["N", 0.1667, 0.3333, 0.4179], ["N", 0.3333, 0.6667, 0.4179], ["N", 0.3333, 0.1667, 0.4179], ["N", 0.5, 0.5, 0.4179], ["N", 0.6667, 0.8333, 0.4179], ["N", 0.5, 0.0, 0.4179], ["N", 0.6667, 0.3333, 0.4179], ["N", 0.8333, 0.6667, 0.4179], ["N", 0.8333, 0.1667, 0.4179], ["Ga", 0.0, 0.5, 0.3763], ["Ga", 0.1667, 0.8333, 0.3763], ["Ga", 0.0, 0.0, 0.3763], ["Ga", 0.1667, 0.3333, 0.3763], ["Ga", 0.3333, 0.6667, 0.3763], ["Ga", 0.3333, 0.1667, 0.3763], ["Ga", 0.5, 0.5, 0.3763], ["Ga", 0.6667, 0.8333, 0.3763], ["Ga", 0.5, 0.0, 0.3763], ["Ga", 0.6667, 0.3333, 0.3763], ["Ga", 0.8333, 0.6667, 0.3763], ["Ga", 0.8333, 0.1667, 0.3763], ["N", 0.1667, 0.6667, 0.3626], ["N", 0.3333, 1.0, 0.3626], ["N", 0.1667, 0.1667, 0.3626], ["N", 0.3333, 0.5, 0.3626], ["N", 0.5, 0.8333, 0.3626], ["N", 0.5, 0.3333, 0.3626], ["N", 0.6667, 0.6667, 0.3626], ["N", 0.8333, 1.0, 0.3626], ["N", 0.6667, 0.1667, 0.3626], ["N", 0.8333, 0.5, 0.3626], ["N", 0.0, 0.8333, 0.3626], ["N", 1.0, 0.3333, 0.3626], ["H", 0.3333, 1.0, 0.3409], ["H", 0.1667, 0.1667, 0.3409], ["H", 0.3333, 0.5, 0.3409], ["H", 0.5, 0.8333, 0.3409], ["H", 0.6667, 0.6667, 0.3409], ["H", 0.6667, 0.1667, 0.3409], ["H", 0.8333, 0.5, 0.3409], ["H", 0.0, 0.8333, 0.3409], ["H", 1.0, 0.3333, 0.3409], ["Ga", 0.9984, 0.5068, 0.9998], ["Ga", 0.162, 0.8381, 0.0002], ["Ga", 0.9987, 0.005, 0.0], ["Ga", 0.1664, 0.3418, 0.9977], ["Ga", 0.3343, 0.6707, 0.9995], ["Ga", 0.3347, 0.1726, 0.9986], ["Ga", 0.4969, 0.5018, 0.9988], ["Ga", 0.6662, 0.8426, 0.0005], ["Ga", 0.4985, 0.0038, 0.0034], ["Ga", 0.667, 0.3366, 0.9997], ["Ga", 0.8283, 0.6671, 0.0006], ["Ga", 0.8367, 0.177, 0.0007], ["N", 0.1685, 0.674, 0.0127], ["N", 0.329, 0.0048, 0.0141], ["N", 0.1674, 0.1733, 0.0116], ["N", 0.3326, 0.5038, 0.0133], ["N", 0.4981, 0.8355, 0.0148], ["N", 0.4989, 0.3368, 0.0135], ["N", 0.6618, 0.6711, 0.0126], ["N", 0.8342, 0.007, 0.0141], ["N", 0.6675, 0.1709, 0.014], ["N", 0.8311, 0.5032, 0.0142], ["N", 0.9959, 0.8366, 0.0139], ["N", 0.0032, 0.3419, 0.0141], ["Ga", 0.1672, 0.6677, 0.0547], ["Ga", 0.332, 0.0008, 0.0554], ["Ga", 0.1672, 0.1682, 0.0542], ["Ga", 0.3332, 0.5002, 0.0547], ["Ga", 0.4996, 0.8327, 0.0557], ["Ga", 0.4998, 0.3336, 0.0548], ["Ga", 0.6655, 0.6668, 0.0547], ["Ga", 0.8336, 0.0009, 0.0553], ["Ga", 0.6675, 0.1678, 0.0555], ["Ga", 0.8331, 0.5001, 0.0553], ["Ga", 0.9995, 0.8337, 0.0552], ["Ga", 0.0012, 0.3347, 0.0551], ["N", 0.0, 0.5, 0.0689], ["N", 0.1667, 0.8333, 0.0689], ["N", 0.0, 0.0, 0.0689], ["N", 0.1667, 0.3333, 0.0689], ["N", 0.3333, 0.6667, 0.0689], ["N", 0.3333, 0.1667, 0.0689], ["N", 0.5, 0.5, 0.0689], ["N", 0.6667, 0.8333, 0.0689], ["N", 0.5, 0.0, 0.0689], ["N", 0.6667, 0.3333, 0.0689], ["N", 0.8333, 0.6667, 0.0689], ["N", 0.8333, 0.1667, 0.0689], ["Ga", 0.0, 0.5, 0.1106], ["Ga", 0.1667, 0.8333, 0.1106], ["Ga", 0.0, 0.0, 0.1106], ["Ga", 0.1667, 0.3333, 0.1106], ["Ga", 0.3333, 0.6667, 0.1106], ["Ga", 0.3333, 0.1667, 0.1106], ["Ga", 0.5, 0.5, 0.1106], ["Ga", 0.6667, 0.8333, 0.1106], ["Ga", 0.5, 0.0, 0.1106], ["Ga", 0.6667, 0.3333, 0.1106], ["Ga", 0.8333, 0.6667, 0.1106], ["Ga", 0.8333, 0.1667, 0.1106], ["N", 0.1667, 0.6667, 0.1242], ["N", 0.3333, 1.0, 0.1242], ["N", 0.1667, 0.1667, 0.1242], ["N", 0.3333, 0.5, 0.1242], ["N", 0.5, 0.8333, 0.1242], ["N", 0.5, 0.3333, 0.1242], ["N", 0.6667, 0.6667, 0.1242], ["N", 0.8333, 1.0, 0.1242], ["N", 0.6667, 0.1667, 0.1242], ["N", 0.8333, 0.5, 0.1242], ["N", 0.0, 0.8333, 0.1242], ["N", 1.0, 0.3333, 0.1242], ["Ga", 0.1667, 0.6667, 0.1659], ["Ga", 0.3333, 1.0, 0.1659], ["Ga", 0.1667, 0.1667, 0.1659], ["Ga", 0.3333, 0.5, 0.1659], ["Ga", 0.5, 0.8333, 0.1659], ["Ga", 0.5, 0.3333, 0.1659], ["Ga", 0.6667, 0.6667, 0.1659], ["Ga", 0.8333, 1.0, 0.1659], ["Ga", 0.6667, 0.1667, 0.1659], ["Ga", 0.8333, 0.5, 0.1659], ["Ga", 0.0, 0.8333, 0.1659], ["Ga", 1.0, 0.3333, 0.1659], ["N", 0.0, 0.5, 0.1796], ["N", 0.1667, 0.8333, 0.1796], ["N", 0.0, 0.0, 0.1796], ["N", 0.1667, 0.3333, 0.1796], ["N", 0.3333, 0.6667, 0.1796], ["N", 0.3333, 0.1667, 0.1796], ["N", 0.5, 0.5, 0.1796], ["N", 0.6667, 0.8333, 0.1796], ["N", 0.5, 0.0, 0.1796], ["N", 0.6667, 0.3333, 0.1796], ["N", 0.8333, 0.6667, 0.1796], ["N", 0.8333, 0.1667, 0.1796], ["Ga", 0.0, 0.5, 0.2212], ["Ga", 0.1667, 0.8333, 0.2212], ["Ga", 0.0, 0.0, 0.2212], ["Ga", 0.1667, 0.3333, 0.2212], ["Ga", 0.3333, 0.6667, 0.2212], ["Ga", 0.3333, 0.1667, 0.2212], ["Ga", 0.5, 0.5, 0.2212], ["Ga", 0.6667, 0.8333, 0.2212], ["Ga", 0.5, 0.0, 0.2212], ["Ga", 0.6667, 0.3333, 0.2212], ["Ga", 0.8333, 0.6667, 0.2212], ["Ga", 0.8333, 0.1667, 0.2212], ["N", 0.1667, 0.6667, 0.2349], ["N", 0.3333, 1.0, 0.2349], ["N", 0.1667, 0.1667, 0.2349], ["N", 0.3333, 0.5, 0.2349], ["N", 0.5, 0.8333, 0.2349], ["N", 0.5, 0.3333, 0.2349], ["N", 0.6667, 0.6667, 0.2349], ["N", 0.8333, 1.0, 0.2349], ["N", 0.6667, 0.1667, 0.2349], ["N", 0.8333, 0.5, 0.2349], ["N", 0.0, 0.8333, 0.2349], ["N", 1.0, 0.3333, 0.2349], ["H", 0.3333, 1.0, 0.2566], ["H", 0.1667, 0.1667, 0.2566], ["H", 0.3333, 0.5, 0.2566], ["H", 0.5, 0.8333, 0.2566], ["H", 0.6667, 0.6667, 0.2566], ["H", 0.6667, 0.1667, 0.2566], ["H", 0.8333, 0.5, 0.2566], ["H", 0.0, 0.8333, 0.2566], ["H", 1.0, 0.3333, 0.2566], ["O", 0.1233, 0.8327, 0.6378], ["O", 0.7085, 0.9899, 0.7987], ["O", 0.9344, 0.5886, 0.7891], ["O", 0.8228, 0.2862, 0.7983], ["O", 0.5056, 0.7035, 0.9108], ["Zr", 0.7093, 0.1891, 0.6634], ["O", 0.9247, 0.937, 0.6845], ["O", 0.6711, 0.8391, 0.637], ["O", 0.476, 0.8624, 0.867], ["O", 0.6627, 0.9987, 0.9086], ["O", 0.9853, 0.7114, 0.7334], ["Ga", 0.2632, 0.9357, 0.8229], ["O", 0.2043, 0.168, 0.6875], ["O", 0.3524, 0.061, 0.8537], ["Zr", 0.9833, 0.6571, 0.6604], ["O", 0.3958, 0.2482, 0.7525], ["Zr", 0.497, 0.8116, 0.6631], ["Zr", 0.0111, 0.5443, 0.8205], ["Zr", 0.8459, 0.216, 0.8755], ["O", 0.2517, 0.5358, 0.8441], ["Zr", 0.3154, 0.3464, 0.6608], ["O", 0.6848, 0.4569, 0.7458], ["O", 0.7509, 0.694, 0.8731], ["O", 0.4736, 0.4737, 0.9594], ["O", 0.8198, 0.8286, 0.8159], ["O", 0.9776, 0.3357, 0.8458], ["O", 0.8115, 0.0178, 0.8597], ["O", 0.3689, 0.9224, 0.9157], ["Zr", 0.7064, 0.6329, 0.8337], ["Zr", 0.841, 0.0374, 0.9371], ["O", 0.0979, 0.447, 0.7938], ["O", 0.4546, 0.3728, 0.6987], ["Zr", 0.4787, 0.0373, 0.8807], ["Zr", 0.2215, 0.7823, 0.7174], ["O", 0.4685, 0.9826, 0.965], ["O", 0.8313, 0.8758, 0.9136], ["Zr", 0.4966, 0.852, 0.937], ["O", 0.8512, 0.5487, 0.8447], ["O", 0.5802, 0.0867, 0.7611], ["Ga", 0.8799, 0.5451, 0.7521], ["O", 0.5619, 0.8425, 0.7513], ["O", 0.6703, 0.3303, 0.6388], ["O", 0.9777, 0.9981, 0.9603], ["Zr", 0.1566, 0.3412, 0.8295], ["Zr", 0.9593, 0.8772, 0.7241], ["O", 0.6608, 0.471, 0.9058], ["O", 0.121, 0.8729, 0.6937], ["O", 0.82, 0.6479, 0.6343], ["O", 0.5334, 0.6713, 0.6864], ["O", 0.9157, 0.9074, 0.7668], ["Zr", 0.6654, 0.8211, 0.8823], ["Zr", 0.2732, 0.5263, 0.7662], ["Ga", 0.3253, 0.9962, 0.9471], ["Zr", 0.1269, 0.0033, 0.6612], ["O", 0.6986, 0.9984, 0.6824], ["Zr", 0.0591, 0.4273, 0.7065], ["O", 0.5259, 0.424, 0.8357], ["O", 0.2001, 0.0287, 0.8032], ["O", 0.1721, 0.3745, 0.9585], ["Ga", 0.668, 0.4937, 0.6511], ["O", 0.6554, 0.1638, 0.8535], ["O", 0.9496, 0.1965, 0.9088], ["Ga", 0.8284, 0.9807, 0.6555], ["O", 0.5666, 0.7116, 0.8434], ["O", 0.3, 0.383, 0.7965], ["Ga", 0.8495, 0.0061, 0.8226], ["O", 0.2056, 0.6032, 0.736], ["O", 0.1779, 0.5, 0.9112], ["O", 0.2206, 0.2423, 0.8545], ["Ga", 0.086, 0.0465, 0.78], ["Zr", 0.6311, 0.1451, 0.8084], ["Zr", 0.405, 0.2928, 0.8691], ["O", 0.6667, 0.8945, 0.9621], ["O", 0.3499, 0.1663, 0.958], ["Zr", 0.8419, 0.5538, 0.8887], ["O", 0.9905, 0.7209, 0.906], ["Zr", 0.5961, 0.5743, 0.711], ["O", 0.3858, 0.6995, 0.791], ["O", 0.2943, 0.1623, 0.6379], ["O", 0.3532, 0.6931, 0.6367], ["Zr", 0.6381, 0.0069, 0.7231], ["O", 0.1833, 0.7411, 0.8294], ["O", 0.5332, 0.0079, 0.6407], ["O", 0.1867, 0.3526, 0.6347], ["O", 0.502, 0.4714, 0.6371], ["O", 0.7505, 0.562, 0.6858], ["O", 0.4151, 0.859, 0.6992], ["O", 0.9853, 0.0042, 0.6336], ["O", 0.6096, 0.1694, 0.706], ["Zr", 0.3382, 0.5094, 0.9303], ["O", 0.6544, 0.3335, 0.9613], ["Zr", 0.5686, 0.2475, 0.7426], ["O", 0.15, 0.868, 0.9605], ["Zr", 0.0086, 0.388, 0.9349], ["O", 0.6256, 0.6101, 0.7899], ["O", 0.8286, 0.1422, 0.6369], ["Zr", 0.2645, 0.2787, 0.7248], ["O", 0.8268, 0.0992, 0.7406], ["O", 0.1224, 0.3306, 0.7448], ["O", 0.5669, 0.2737, 0.7921], ["O", 0.3669, 0.6768, 0.96], ["O", 0.3831, 0.386, 0.9038], ["Ga", 0.4358, 0.8777, 0.7731], ["Zr", 0.3906, 0.7276, 0.835], ["O", 0.4728, 0.2011, 0.9006], ["Zr", 0.9577, 0.818, 0.938], ["O", 0.9156, 0.3995, 0.742], ["Zr", 0.7104, 0.8123, 0.7743], ["O", 0.0889, 0.6079, 0.6897], ["O", 0.8686, 0.2031, 0.9618], ["O", 0.8726, 0.3869, 0.8991], ["O", 0.998, 0.5153, 0.9614], ["O", 0.7411, 0.7518, 0.7333], ["O", 0.2229, 0.4043, 0.694], ["O", 0.4238, 0.4938, 0.7467], ["O", 0.1243, 0.0754, 0.7406], ["O", 0.0095, 0.1487, 0.8016], ["Zr", 0.4846, 0.4029, 0.7869], ["O", 0.8265, 0.6761, 0.9618], ["Zr", 0.932, 0.2568, 0.7681], ["Zr", 0.527, 0.3482, 0.9355], ["O", 0.4355, 0.9457, 0.8103], ["O", 0.9901, 0.5278, 0.6353], ["O", 0.2967, 0.8788, 0.7533], ["O", 0.8888, 0.3084, 0.6841]]}, "structure_after_r2scan": {"lattice_angstrom": [[9.567, 5.524, 0.0], [-9.567, 5.524, 0.0], [0.0, 0.0, 46.958]], "sites_fractional": [["Ga", 0.9992, 0.4972, 0.5969], ["Ga", 0.1636, 0.8281, 0.5978], ["Ga", 0.9992, 0.9986, 0.5945], ["Ga", 0.1671, 0.3319, 0.5969], ["Ga", 0.3345, 0.6651, 0.5982], ["Ga", 0.3293, 0.1617, 0.5982], ["Ga", 0.4989, 0.4949, 0.5973], ["Ga", 0.6668, 0.83, 0.5974], ["Ga", 0.5036, 0.996, 0.6014], ["Ga", 0.6673, 0.3276, 0.5977], ["Ga", 0.8334, 0.6632, 0.5957], ["Ga", 0.8353, 0.1606, 0.5977], ["N", 0.1675, 0.6647, 0.5841], ["N", 0.3349, 0.9958, 0.5861], ["N", 0.1671, 0.1652, 0.5828], ["N", 0.3358, 0.4997, 0.5838], ["N", 0.5015, 0.8329, 0.5843], ["N", 0.4992, 0.327, 0.5845], ["N", 0.6647, 0.6621, 0.584], ["N", 0.8315, 0.9956, 0.5827], ["N", 0.6674, 0.1623, 0.585], ["N", 0.8308, 0.4943, 0.5831], ["N", 0.9996, 0.8303, 0.583], ["N", 0.999, 0.3302, 0.5842], ["Ga", 0.1672, 0.6667, 0.5425], ["Ga", 0.3343, 0.9994, 0.5434], ["Ga", 0.1674, 0.1671, 0.5418], ["Ga", 0.334, 0.5006, 0.5424], ["Ga", 0.5002, 0.834, 0.5429], ["Ga", 0.4999, 0.3323, 0.5426], ["Ga", 0.6661, 0.6663, 0.5423], ["Ga", 0.8325, 0.9995, 0.5417], ["Ga", 0.6663, 0.1655, 0.543], ["Ga", 0.8328, 0.4988, 0.542], ["Ga", 0.0002, 0.8329, 0.5417], ["Ga", 0.9997, 0.3328, 0.5425], ["N", 0.0, 0.5, 0.5286], ["N", 0.1667, 0.8333, 0.5286], ["N", 0.0, 0.0, 0.5286], ["N", 0.1667, 0.3333, 0.5286], ["N", 0.3333, 0.6667, 0.5286], ["N", 0.3333, 0.1667, 0.5286], ["N", 0.5, 0.5, 0.5286], ["N", 0.6667, 0.8333, 0.5286], ["N", 0.5, 0.0, 0.5286], ["N", 0.6667, 0.3333, 0.5286], ["N", 0.8333, 0.6667, 0.5286], ["N", 0.8333, 0.1667, 0.5286], ["Ga", 0.0, 0.5, 0.4869], ["Ga", 0.1667, 0.8333, 0.4869], ["Ga", 0.0, 0.0, 0.4869], ["Ga", 0.1667, 0.3333, 0.4869], ["Ga", 0.3333, 0.6667, 0.4869], ["Ga", 0.3333, 0.1667, 0.4869], ["Ga", 0.5, 0.5, 0.4869], ["Ga", 0.6667, 0.8333, 0.4869], ["Ga", 0.5, 0.0, 0.4869], ["Ga", 0.6667, 0.3333, 0.4869], ["Ga", 0.8333, 0.6667, 0.4869], ["Ga", 0.8333, 0.1667, 0.4869], ["N", 0.1667, 0.6667, 0.4733], ["N", 0.3333, 1.0, 0.4733], ["N", 0.1667, 0.1667, 0.4733], ["N", 0.3333, 0.5, 0.4733], ["N", 0.5, 0.8333, 0.4733], ["N", 0.5, 0.3333, 0.4733], ["N", 0.6667, 0.6667, 0.4733], ["N", 0.8333, 1.0, 0.4733], ["N", 0.6667, 0.1667, 0.4733], ["N", 0.8333, 0.5, 0.4733], ["N", 0.0, 0.8333, 0.4733], ["N", 1.0, 0.3333, 0.4733], ["Ga", 0.1667, 0.6667, 0.4316], ["Ga", 0.3333, 1.0, 0.4316], ["Ga", 0.1667, 0.1667, 0.4316], ["Ga", 0.3333, 0.5, 0.4316], ["Ga", 0.5, 0.8333, 0.4316], ["Ga", 0.5, 0.3333, 0.4316], ["Ga", 0.6667, 0.6667, 0.4316], ["Ga", 0.8333, 1.0, 0.4316], ["Ga", 0.6667, 0.1667, 0.4316], ["Ga", 0.8333, 0.5, 0.4316], ["Ga", 0.0, 0.8333, 0.4316], ["Ga", 1.0, 0.3333, 0.4316], ["N", 0.0, 0.5, 0.4179], ["N", 0.1667, 0.8333, 0.4179], ["N", 0.0, 0.0, 0.4179], ["N", 0.1667, 0.3333, 0.4179], ["N", 0.3333, 0.6667, 0.4179], ["N", 0.3333, 0.1667, 0.4179], ["N", 0.5, 0.5, 0.4179], ["N", 0.6667, 0.8333, 0.4179], ["N", 0.5, 0.0, 0.4179], ["N", 0.6667, 0.3333, 0.4179], ["N", 0.8333, 0.6667, 0.4179], ["N", 0.8333, 0.1667, 0.4179], ["Ga", 0.0, 0.5, 0.3763], ["Ga", 0.1667, 0.8333, 0.3763], ["Ga", 0.0, 0.0, 0.3763], ["Ga", 0.1667, 0.3333, 0.3763], ["Ga", 0.3333, 0.6667, 0.3763], ["Ga", 0.3333, 0.1667, 0.3763], ["Ga", 0.5, 0.5, 0.3763], ["Ga", 0.6667, 0.8333, 0.3763], ["Ga", 0.5, 0.0, 0.3763], ["Ga", 0.6667, 0.3333, 0.3763], ["Ga", 0.8333, 0.6667, 0.3763], ["Ga", 0.8333, 0.1667, 0.3763], ["N", 0.1667, 0.6667, 0.3626], ["N", 0.3333, 1.0, 0.3626], ["N", 0.1667, 0.1667, 0.3626], ["N", 0.3333, 0.5, 0.3626], ["N", 0.5, 0.8333, 0.3626], ["N", 0.5, 0.3333, 0.3626], ["N", 0.6667, 0.6667, 0.3626], ["N", 0.8333, 1.0, 0.3626], ["N", 0.6667, 0.1667, 0.3626], ["N", 0.8333, 0.5, 0.3626], ["N", 0.0, 0.8333, 0.3626], ["N", 1.0, 0.3333, 0.3626], ["H", 0.3333, 1.0, 0.3409], ["H", 0.1667, 0.1667, 0.3409], ["H", 0.3333, 0.5, 0.3409], ["H", 0.5, 0.8333, 0.3409], ["H", 0.6667, 0.6667, 0.3409], ["H", 0.6667, 0.1667, 0.3409], ["H", 0.8333, 0.5, 0.3409], ["H", 0.0, 0.8333, 0.3409], ["H", 1.0, 0.3333, 0.3409], ["Ga", 0.9993, 0.5046, 0.9998], ["Ga", 0.1634, 0.8363, 0.0002], ["Ga", 0.0002, 0.0032, 0.9999], ["Ga", 0.1668, 0.3402, 0.9981], ["Ga", 0.3367, 0.6702, 0.9999], ["Ga", 0.3359, 0.1698, 0.9987], ["Ga", 0.4981, 0.4999, 0.9992], ["Ga", 0.6682, 0.8416, 0.0006], ["Ga", 0.5005, 0.0024, 0.0032], ["Ga", 0.669, 0.3364, 0.9994], ["Ga", 0.8292, 0.6662, 0.0008], ["Ga", 0.8381, 0.1749, 0.0003], ["N", 0.1696, 0.6722, 0.0126], ["N", 0.3306, 0.0029, 0.014], ["N", 0.169, 0.1719, 0.0116], ["N", 0.3337, 0.5024, 0.0134], ["N", 0.5005, 0.835, 0.0149], ["N", 0.5003, 0.3347, 0.0134], ["N", 0.6629, 0.6699, 0.0128], ["N", 0.8363, 0.0061, 0.014], ["N", 0.6694, 0.1705, 0.0137], ["N", 0.8324, 0.5023, 0.0141], ["N", 0.9975, 0.8352, 0.0139], ["N", 0.0036, 0.3401, 0.0141], ["Ga", 0.1673, 0.6673, 0.0548], ["Ga", 0.3323, 0.0006, 0.0554], ["Ga", 0.1674, 0.168, 0.0543], ["Ga", 0.3332, 0.5, 0.0548], ["Ga", 0.4999, 0.8328, 0.0558], ["Ga", 0.5, 0.3334, 0.0549], ["Ga", 0.6656, 0.6668, 0.0549], ["Ga", 0.8339, 0.001, 0.0553], ["Ga", 0.6679, 0.168, 0.0553], ["Ga", 0.8332, 0.5, 0.0553], ["Ga", 0.9996, 0.8336, 0.0553], ["Ga", 0.0011, 0.3344, 0.0551], ["N", 0.0, 0.5, 0.0689], ["N", 0.1667, 0.8333, 0.0689], ["N", 0.0, 0.0, 0.0689], ["N", 0.1667, 0.3333, 0.0689], ["N", 0.3333, 0.6667, 0.0689], ["N", 0.3333, 0.1667, 0.0689], ["N", 0.5, 0.5, 0.0689], ["N", 0.6667, 0.8333, 0.0689], ["N", 0.5, 0.0, 0.0689], ["N", 0.6667, 0.3333, 0.0689], ["N", 0.8333, 0.6667, 0.0689], ["N", 0.8333, 0.1667, 0.0689], ["Ga", 0.0, 0.5, 0.1106], ["Ga", 0.1667, 0.8333, 0.1106], ["Ga", 0.0, 0.0, 0.1106], ["Ga", 0.1667, 0.3333, 0.1106], ["Ga", 0.3333, 0.6667, 0.1106], ["Ga", 0.3333, 0.1667, 0.1106], ["Ga", 0.5, 0.5, 0.1106], ["Ga", 0.6667, 0.8333, 0.1106], ["Ga", 0.5, 0.0, 0.1106], ["Ga", 0.6667, 0.3333, 0.1106], ["Ga", 0.8333, 0.6667, 0.1106], ["Ga", 0.8333, 0.1667, 0.1106], ["N", 0.1667, 0.6667, 0.1242], ["N", 0.3333, 1.0, 0.1242], ["N", 0.1667, 0.1667, 0.1242], ["N", 0.3333, 0.5, 0.1242], ["N", 0.5, 0.8333, 0.1242], ["N", 0.5, 0.3333, 0.1242], ["N", 0.6667, 0.6667, 0.1242], ["N", 0.8333, 1.0, 0.1242], ["N", 0.6667, 0.1667, 0.1242], ["N", 0.8333, 0.5, 0.1242], ["N", 0.0, 0.8333, 0.1242], ["N", 1.0, 0.3333, 0.1242], ["Ga", 0.1667, 0.6667, 0.1659], ["Ga", 0.3333, 1.0, 0.1659], ["Ga", 0.1667, 0.1667, 0.1659], ["Ga", 0.3333, 0.5, 0.1659], ["Ga", 0.5, 0.8333, 0.1659], ["Ga", 0.5, 0.3333, 0.1659], ["Ga", 0.6667, 0.6667, 0.1659], ["Ga", 0.8333, 1.0, 0.1659], ["Ga", 0.6667, 0.1667, 0.1659], ["Ga", 0.8333, 0.5, 0.1659], ["Ga", 0.0, 0.8333, 0.1659], ["Ga", 1.0, 0.3333, 0.1659], ["N", 0.0, 0.5, 0.1796], ["N", 0.1667, 0.8333, 0.1796], ["N", 0.0, 0.0, 0.1796], ["N", 0.1667, 0.3333, 0.1796], ["N", 0.3333, 0.6667, 0.1796], ["N", 0.3333, 0.1667, 0.1796], ["N", 0.5, 0.5, 0.1796], ["N", 0.6667, 0.8333, 0.1796], ["N", 0.5, 0.0, 0.1796], ["N", 0.6667, 0.3333, 0.1796], ["N", 0.8333, 0.6667, 0.1796], ["N", 0.8333, 0.1667, 0.1796], ["Ga", 0.0, 0.5, 0.2212], ["Ga", 0.1667, 0.8333, 0.2212], ["Ga", 0.0, 0.0, 0.2212], ["Ga", 0.1667, 0.3333, 0.2212], ["Ga", 0.3333, 0.6667, 0.2212], ["Ga", 0.3333, 0.1667, 0.2212], ["Ga", 0.5, 0.5, 0.2212], ["Ga", 0.6667, 0.8333, 0.2212], ["Ga", 0.5, 0.0, 0.2212], ["Ga", 0.6667, 0.3333, 0.2212], ["Ga", 0.8333, 0.6667, 0.2212], ["Ga", 0.8333, 0.1667, 0.2212], ["N", 0.1667, 0.6667, 0.2349], ["N", 0.3333, 1.0, 0.2349], ["N", 0.1667, 0.1667, 0.2349], ["N", 0.3333, 0.5, 0.2349], ["N", 0.5, 0.8333, 0.2349], ["N", 0.5, 0.3333, 0.2349], ["N", 0.6667, 0.6667, 0.2349], ["N", 0.8333, 1.0, 0.2349], ["N", 0.6667, 0.1667, 0.2349], ["N", 0.8333, 0.5, 0.2349], ["N", 0.0, 0.8333, 0.2349], ["N", 1.0, 0.3333, 0.2349], ["H", 0.3333, 1.0, 0.2566], ["H", 0.1667, 0.1667, 0.2566], ["H", 0.3333, 0.5, 0.2566], ["H", 0.5, 0.8333, 0.2566], ["H", 0.6667, 0.6667, 0.2566], ["H", 0.6667, 0.1667, 0.2566], ["H", 0.8333, 0.5, 0.2566], ["H", 0.0, 0.8333, 0.2566], ["H", 1.0, 0.3333, 0.2566], ["O", 0.1261, 0.8215, 0.6373], ["O", 0.7284, 0.994, 0.7974], ["O", 0.9169, 0.5661, 0.7895], ["O", 0.8328, 0.2803, 0.7997], ["O", 0.513, 0.6973, 0.9119], ["Zr", 0.7087, 0.18, 0.6634], ["O", 0.9306, 0.9273, 0.6845], ["O", 0.6758, 0.8324, 0.6369], ["O", 0.4848, 0.8453, 0.8675], ["O", 0.6713, 0.991, 0.9085], ["O", 0.992, 0.6964, 0.7342], ["Ga", 0.2535, 0.8903, 0.8201], ["O", 0.2126, 0.1508, 0.6876], ["O", 0.3196, 0.9827, 0.8538], ["Zr", 0.9882, 0.6455, 0.6606], ["O", 0.4007, 0.2334, 0.7523], ["Zr", 0.5017, 0.8012, 0.663], ["Zr", 0.995, 0.5077, 0.8185], ["Zr", 0.8445, 0.2015, 0.8754], ["O", 0.2823, 0.5139, 0.8462], ["Zr", 0.3176, 0.3316, 0.6607], ["O", 0.6866, 0.4417, 0.7451], ["O", 0.7541, 0.6795, 0.8731], ["O", 0.4752, 0.4674, 0.96], ["O", 0.8285, 0.821, 0.8147], ["O", 0.9871, 0.3181, 0.8469], ["O", 0.8169, 0.0064, 0.8594], ["O", 0.3733, 0.9128, 0.9158], ["Zr", 0.7192, 0.625, 0.8325], ["Zr", 0.8472, 0.0322, 0.9368], ["O", 0.1047, 0.4278, 0.7946], ["O", 0.4567, 0.3613, 0.6979], ["Zr", 0.4669, 0.0164, 0.8785], ["Zr", 0.2247, 0.7645, 0.7174], ["O", 0.4735, 0.9799, 0.9648], ["O", 0.8372, 0.8688, 0.9133], ["Zr", 0.5054, 0.8503, 0.9367], ["O", 0.8565, 0.5353, 0.8456], ["O", 0.5891, 0.0745, 0.7607], ["Ga", 0.8809, 0.5283, 0.7517], ["O", 0.5703, 0.8301, 0.7512], ["O", 0.6739, 0.3247, 0.639], ["O", 0.9814, 0.9923, 0.9603], ["Zr", 0.1698, 0.325, 0.8303], ["Zr", 0.9629, 0.8602, 0.7235], ["O", 0.6367, 0.4383, 0.9008], ["O", 0.1199, 0.8527, 0.6929], ["O", 0.8256, 0.6409, 0.6348], ["O", 0.5352, 0.6611, 0.6869], ["O", 0.9216, 0.8969, 0.7654], ["Zr", 0.6694, 0.8104, 0.882], ["Zr", 0.2773, 0.5076, 0.7664], ["Ga", 0.3284, 0.9879, 0.9466], ["Zr", 0.129, 0.9893, 0.6609], ["O", 0.7024, 0.9876, 0.6821], ["Zr", 0.0591, 0.4097, 0.7071], ["O", 0.5429, 0.4233, 0.8342], ["O", 0.1962, 0.9915, 0.8018], ["O", 0.1717, 0.3711, 0.959], ["Ga", 0.6716, 0.4884, 0.6514], ["O", 0.6514, 0.1478, 0.8525], ["O", 0.9548, 0.1911, 0.9085], ["Ga", 0.8336, 0.9742, 0.6557], ["O", 0.5807, 0.7055, 0.8425], ["O", 0.3081, 0.3657, 0.7962], ["Ga", 0.8595, 0.9965, 0.8226], ["O", 0.2116, 0.5858, 0.7359], ["O", 0.1792, 0.5015, 0.9122], ["O", 0.2469, 0.2351, 0.8542], ["Ga", 0.0929, 0.0285, 0.7795], ["Zr", 0.6356, 0.129, 0.8077], ["Zr", 0.4318, 0.3199, 0.8722], ["O", 0.6729, 0.8919, 0.9622], ["O", 0.3536, 0.1591, 0.9579], ["Zr", 0.8336, 0.5371, 0.8885], ["O", 0.9811, 0.6974, 0.9077], ["Zr", 0.5957, 0.5609, 0.7113], ["O", 0.3963, 0.6793, 0.7911], ["O", 0.2966, 0.1515, 0.6374], ["O", 0.3571, 0.6855, 0.6366], ["Zr", 0.6439, 0.9945, 0.7229], ["O", 0.1819, 0.6977, 0.8259], ["O", 0.5344, 0.0016, 0.6408], ["O", 0.1904, 0.3432, 0.635], ["O", 0.5048, 0.4651, 0.6374], ["O", 0.7523, 0.5529, 0.6863], ["O", 0.4188, 0.845, 0.6993], ["O", 0.9895, 0.9985, 0.6337], ["O", 0.6106, 0.1538, 0.7057], ["Zr", 0.3377, 0.5099, 0.932], ["O", 0.6569, 0.3356, 0.9607], ["Zr", 0.5722, 0.2324, 0.7424], ["O", 0.1529, 0.8628, 0.9603], ["Zr", 0.0072, 0.3823, 0.9344], ["O", 0.6365, 0.6002, 0.7891], ["O", 0.8304, 0.1352, 0.637], ["Zr", 0.2666, 0.2603, 0.7247], ["O", 0.8336, 0.087, 0.7396], ["O", 0.1243, 0.3106, 0.7458], ["O", 0.573, 0.2587, 0.7917], ["O", 0.3725, 0.6778, 0.9606], ["O", 0.3793, 0.3848, 0.9066], ["Ga", 0.4403, 0.855, 0.773], ["Zr", 0.3967, 0.7079, 0.8354], ["O", 0.4536, 0.183, 0.8977], ["Zr", 0.9595, 0.8093, 0.938], ["O", 0.9201, 0.3829, 0.7433], ["Zr", 0.7181, 0.7997, 0.7737], ["O", 0.0893, 0.5907, 0.6902], ["O", 0.8695, 0.1965, 0.9614], ["O", 0.8668, 0.3719, 0.8991], ["O", 0.9954, 0.507, 0.9614], ["O", 0.7463, 0.7375, 0.7329], ["O", 0.2189, 0.3807, 0.6943], ["O", 0.4293, 0.4795, 0.7465], ["O", 0.132, 0.0575, 0.7401], ["O", 0.0216, 0.134, 0.8017], ["Zr", 0.4953, 0.3925, 0.7867], ["O", 0.8247, 0.672, 0.962], ["Zr", 0.9347, 0.2354, 0.7692], ["Zr", 0.5194, 0.3377, 0.9362], ["O", 0.4424, 0.9255, 0.8096], ["O", 0.9952, 0.5175, 0.6354], ["O", 0.3017, 0.858, 0.7536], ["O", 0.8873, 0.2981, 0.6846]]}, "definitions": "The barrier for holes is the channel's valence edge less the insulator's, and that for electrons is the insulator's conduction edge less the channel's. By our own rule, the glass's valence edge passes over one filled level for every 20 anions, which in oxides usually puts it 0.2 to 0.7 eV under the highest, and with nitrogen can put it further. Its conduction edge passes over up to as many empty levels that are spread over fewer than ten atoms.", "run_times": ["r²SCAN and HSE06 on the channel's crystal (4 atoms): 11 s on 16 vCPUs (Intel Xeon).", "melt, quench and vibrations of the glass with PET-MAD, 6 runs (116 atoms): 1,118 to 2,377 s each on 4 vCPUs (AMD EPYC, Intel Xeon).", "r²SCAN relaxation of the glass in the DFT code, 6 runs (116 atoms): 289 to 874 s each on 16 vCPUs (AMD EPYC, Intel Xeon).", "levels of the glass in the DFT code, once with HSE06 and twice with dielectric-dependent PBE0, 6 runs (116 atoms): 383 to 644 s each on 16 vCPUs (AMD EPYC, Intel Xeon).", "melt and quench of the insulator on the channel with PET-MAD, 10 runs (293 atoms): 792 to 1,807 s each on 16 vCPUs (AMD EPYC, Intel Xeon).", "r²SCAN relaxation of the stack in the DFT code, 10 runs (383 atoms): 392 to 703 s each on 16 vCPUs (AMD EPYC, Intel Xeon)."]}